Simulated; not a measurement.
{"formula": "Ba4Pd3Ga", "space_group": "Pmm2", "property": "relaxed structure and formation energy", "method": {"name": "r²SCAN", "program": "dft", "known_error": "On alloys and other crystals with few anions or none in our tests, it missed measured formation enthalpies by 0.05 eV per atom and volumes by 1.5% on average. Its competing phases and elements may have used any of our builds. Put on one zero, their energies agreed within 0.13 meV per atom in nine of ten, but about one magnetic run in fifty ended in another state."}, "notes": ["A learned potential took the relaxation's first steps, and DFT finished it. No distortion of lower symmetry was looked for, except any that an order of spins or orbitals brings, so the crystal may be unstable against one.", "The hull is built from a list of measured and predicted phases of these elements, in the same method. Most of those were relaxed by a learned potential and then loosely by DFT, which in a few left the potential's cell as it was.", "In our tests the cohesive energies of 22 transition metals missed by 0.4 eV per atom on average, and a compound carries its elements' errors in proportion.", "The states at the Fermi level are averaged over about 0.1 eV.", "A label such as Ba1 counts that element's sites, in the structure's order.", "The formation energy is relative to bcc Ba, fcc Pd (ferromagnetic in r²SCAN, unlike the real metal; the moments lower that metal by about 10 meV per Pd atom) and α-Ga.", "Our list of phases has no other structure of this formula, so none was compared."], "structure": {"cell": {"a": 4.543, "b": 4.688, "c": 12.135}, "sites": [["Ba", "1a", 0, 0, 0], ["Ba", "1b", 0, 0.5, 0.2956], ["Ba", "1c", 0.5, 0, 0.5148], ["Ba", "1d", 0.5, 0.5, 0.7747], ["Pd", "1a", 0, 0, 0.7129], ["Pd", "1b", 0, 0.5, 0.5737], ["Pd", "1c", 0.5, 0, 0.1882], ["Ga", "1d", 0.5, 0.5, 0.0966]], "relaxed_in": "r²SCAN", "before_relaxation": {"source": "a calculated one from the Alexandria database", "space_group": "Pmm2", "cell": {"a": 4.579, "b": 4.717, "c": 12.236}, "sites": [["Ba", "1a", 0, 0, 0], ["Ba", "1b", 0, 0.5, 0.2948], ["Ba", "1c", 0.5, 0, 0.5136], ["Ba", "1d", 0.5, 0.5, 0.7764], ["Pd", "1a", 0, 0, 0.7135], ["Pd", "1b", 0, 0.5, 0.5744], ["Pd", "1c", 0.5, 0, 0.1897], ["Ga", "1d", 0.5, 0.5, 0.0963]]}}, "values": {"formation_energy_eV_per_atom": -0.537, "energy_above_hull_meV_per_atom": 44, "cohesive_energy_eV_per_atom": 3.45, "band_gap_eV": 0.0, "states_at_fermi_level_per_eV_per_atom": 0.58, "unenhanced_sommerfeld_coefficient_mJ_per_K2_per_mol_of_atoms": 1.36, "density_g_per_cm3": 6.03, "volume_Å3_per_atom": 32.31, "magnetic_order": "none", "dimensions_of_bonding": 3, "is_polar": true, "nearest_neighbours_Å": {"Pd–Ga": 2.59, "Pd–Pd": 2.89, "Ba–Pd": 3.22, "Ba–Ga": 3.32}, "neighbours": {"Ba1": "3 Pd (2 at 3.22 and 1 at 3.48 Å), 4 Ga at 3.47 Å and 6 Ba (4 at 4.26 and 2 at 4.29 Å)", "Ba2": "2 Ga at 3.32 Å, 5 Pd (1 at 3.37 and 4 at 3.51 Å) and 6 Ba (4 at 4.21 and 2 at 4.29 Å)", "Ba3": "7 Pd (2 at 3.31, 4 at 3.34 and 1 at 3.96 Å) and 6 Ba (2 at 3.93 and 4 at 4.21 Å)", "Ba4": "6 Pd (2 at 3.33 and 4 at 3.35 Å), 1 Ga at 3.91 Å and 6 Ba (2 at 3.93 and 4 at 4.26 Å)", "Pd1 and Pd2": "2 Pd at 2.89 Å (108° apart) and 7 Ba at 3.31 to 3.48 Å", "Pd3": "2 Ga at 2.59 Å (129° apart) and 7 Ba (2 at 3.22, 4 at 3.51 and 1 at 3.96 Å)", "Ga": "2 Pd at 2.59 Å (129° apart) and 7 Ba (2 at 3.32, 4 at 3.47 and 1 at 3.91 Å)"}, "lowest_mixture_of_other_formulas": [{"formula": "Ba2Pd", "space_group": "R3m", "share_of_atoms": 0.375, "formation_energy_eV_per_atom": -0.452, "structure_is_from": "OQMD"}, {"formula": "BaPdGa", "space_group": "P2_13", "share_of_atoms": 0.375, "formation_energy_eV_per_atom": -0.705, "structure_is_from": "Alexandria"}, {"formula": "BaPd", "space_group": "P6_3/mmc", "share_of_atoms": 0.25, "formation_energy_eV_per_atom": -0.589, "structure_is_from": "the Materials Project"}], "energy_above_that_mixture_meV_per_atom": 44}, "notes_on_the_results": {"notes": ["No lower state came from starting with parallel spins."]}, "run_times": {"relaxation_and_ground_state": ["The learned potential PET-MAD, first guess at the structure, which DFT may not use (8 atoms): 15 s on 4 vCPUs (AMD EPYC).", "r²SCAN single point, 5 runs (8 atoms): from 12 s (128 k-points, light settings) to 26 s (336 k-points) on 4 vCPUs (AMD EPYC), summing to 1.7 min.", "r²SCAN relaxation, 2 runs (8 atoms, 6 steps): 14 s (168 k-points) and 26 s (336 k-points) on 16 vCPUs (AMD EPYC).", "r²SCAN single point with band energies (8 atoms, 196 k-points, bands at 177 k-points): 14 s on 16 vCPUs (AMD EPYC).", "Together these used 22 vCPU-minutes."]}}